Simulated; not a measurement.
{"formula": "Ba3YFe2O9", "space_group": "P3m1", "property": "a calculation that gave no result", "of": {"calculation": "the spins' linear response", "settings": {"transition": "Curie", "functional": "r2SCAN"}}, "method": {"name": "the spins' linear response, for the crystal as relaxed in r²SCAN+U (U = 2.5 eV on Fe)", "program": "dft"}, "notes": ["The remaining notes are on the crystal's structure and ground state.", "In our tests on oxides, the gap in r²SCAN with a U missed measured ones by 0.5 eV on average, and was about as often too wide as too narrow.", "r²SCAN+U can choose the wrong magnetic order, or give one to a crystal that really has none."], "caution": "The crystal's structure or ground state is in some doubt; see the notes after the results.", "structure": {"cell": {"a": 5.823, "c": 14.363}, "sites": [["Ba", "1a", 0, 0, 0], ["Ba", "1a", 0, 0, 0.4993], ["Ba", "1b", "1/3", "2/3", 0.1521], ["Ba", "1b", "1/3", "2/3", 0.8541], ["Ba", "1c", "2/3", "1/3", 0.3392], ["Ba", "1c", "2/3", "1/3", 0.6631], ["Y", "1a", 0, 0, 0.2484], ["Y", "1a", 0, 0, 0.7503], ["Fe", "1b", "1/3", "2/3", 0.4088], ["Fe", "1b", "1/3", "2/3", 0.5896], ["Fe", "1c", "2/3", "1/3", 0.0915], ["Fe", "1c", "2/3", "1/3", 0.9061], ["O", "3d", 0.1799, 0.8201, 0.3427], ["O", "3d", 0.1803, 0.8197, 0.6552], ["O", "3d", 0.4757, 0.5243, 0.4979], ["O", "3d", 0.52, 0.48, 0.0117], ["O", "3d", 0.8195, 0.1805, 0.1662], ["O", "3d", 0.8279, 0.1721, 0.8368]], "relaxed_in": "r²SCAN+U (U = 2.5 eV on Fe)", "starting_structure": "a guess, made by putting other elements into another crystal's structure, and relaxing or resizing it with learned potentials"}, "ground_state": {"method": "r²SCAN+U", "program": "dft", "energy_above_hull_meV_per_atom": 8, "magnetic_order": "ferrimagnetic", "kind_of_order_is_decided_in_this_method": false}, "notes_on_the_results": {"notes": ["The calculation in r²SCAN gave no ordering temperature. The response leaves out the U with which the crystal was relaxed. The response couldn't be completed, as happens where a moment dies on the finer mesh or the state is unstable, so there are no values.", "The remaining notes are on the crystal's structure and ground state.", "The crystal's relaxation began in space group P6_3/mmc with 30 atoms in the primitive cell, and didn't keep that symmetry.", "Another structure of this formula, one built by analogy with a form of Ba₃YRu₂O₉, in space group Cmc2_1, lies 6 meV per atom below the crystal.", "The magnetic order is undecided, since the states that were compared may fill their orbitals differently.", "Against the structure on which the magnetic orders were first compared, the lowest one's relaxation shifts atoms by up to 0.15 Å."]}, "run_times": {"this_calculation": ["r²SCAN single point (30 atoms, 50 k-points, spin-polarised, light settings): 15 s on 16 vCPUs (AMD EPYC).", "r²SCAN single point with exchange couplings, stopped by an error (30 atoms, 72 k-points, spin-polarised): 8.5 min on 16 vCPUs (AMD EPYC).", "Together these used 2.3 vCPU-hours."]}}